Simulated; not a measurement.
{"formula": "Sc4RuPd3", "space_group": "P4/mmm", "property": "plasma frequency and Fermi velocity", "method": {"name": "r²SCAN", "program": "The DFT code and BoltzTraP2 26.3.1", "known_error": "In our tests on 28 metals, its plasma frequencies missed the measured ones by 13% in the median and were mostly too high, most of all in the magnets Fe and FeSn, at 1.7 and 2.6 times the measured."}, "notes": ["BoltzTraP2 interpolated the bands from 156 irreducible k-points. The sums over the Fermi surface are at 300 K, without spin–orbit coupling. The plasma frequency is Drude's, unscreened. All electrons are taken to have one mean free path λ, which isn't calculated. Correlations that make electrons heavier are left out."], "structure": {"cell": {"a": 3.256, "c": 13.159}, "sites": [["Sc", "2g", 0, 0, 0.1164], ["Sc", "2g", 0, 0, 0.3732], ["Ru", "1c", 0.5, 0.5, 0], ["Pd", "1d", 0.5, 0.5, 0.5], ["Pd", "2h", 0.5, 0.5, 0.2484]], "relaxed_in": "r²SCAN", "starting_structure": "a calculated one from the Alexandria database"}, "values": {"plasma_frequency_eV": 5.41, "rms_fermi_velocity_1e5_m_per_s": 6.53, "resistivity_times_mean_free_path_1e-16_ohm_m2": 11.6, "lowest_plasma_frequency_eV": 4.85, "highest_plasma_frequency_eV": 6.39, "resistivity_times_mean_free_path_along_best_axis_1e-16_ohm_m2": 9.1, "resistivity_times_mean_free_path_along_worst_axis_1e-16_ohm_m2": 13.5}, "ground_state": {"method": "r²SCAN", "program": "dft", "energy_above_hull_meV_per_atom": 6, "magnetic_order": "none"}, "notes_on_the_results": {"notes": ["The plasma frequency is 4.85 eV in the ab plane and 6.39 along c, with a root mean square of 5.41. On their own k-mesh, these sums have 0.46 states per eV and atom at the Fermi level.", "The resistivity times λ is 13.5 × 10⁻¹⁶ Ω m² in the ab plane and 9.10 along c, with a harmonic mean of 11.6."]}, "run_times": {"this_property": ["r²SCAN single point with band energies, 2 runs (8 atoms, 288 k-points): 17 s (bands at 70 k-points) and 21 s (bands at 156 k-points) on 4 vCPUs (AMD EPYC).", "r²SCAN single point with band energies (8 atoms, 288 k-points, bands at 320 k-points): 12 s on 16 vCPUs (AMD EPYC).", "BoltzTraP2, band interpolation and Boltzmann transport, 2 runs (8 atoms, 7 bands): 9 s (70 irreducible k-points) and 9 s (156 irreducible k-points) on 4 vCPUs (AMD EPYC).", "Together these used 6.9 vCPU-minutes."]}}